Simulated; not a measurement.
{"formula": "Ba4Ag2In", "space_group": "R-3m", "property": "orbital make-up of the electronic states", "method": {"name": "r²SCAN, with Löwdin's projections of the states", "program": "our DFT code", "known_error": "In our tests on 61 crystals, our DFT code and VASP agreed within 0.05 eV on a centre and 1 point on a share nine times in ten, but another choice of orbitals often changes a share by 10 to 60% of itself, and typically moves a centre by 0.1 eV, or by 0.3 for an early metal's d and 0.7 for a metal's p."}, "notes": ["Our DFT code projects the states on free atoms' orbitals, made orthogonal by Löwdin's method, and our own script averages over energy, so counts and shares are approximate.", "A shell's centre is the mean energy of the middle 80% of its filled states, over all its element's atoms, and its marks are the means around their 10% and 90% points. Its count includes its share of the bonds, so a formally empty shell has one too.", "Energies are from the Fermi level, and states are counted down to −12 eV, or −17 for Ba 5p, In 5s and In 5p. A shell may have gaps between its marks, so its centre is a mean and needn't be a level. Weight in a distant band can pull a mark far out, and the centre too.", "Densities of states are of both spins, and are converged to about 5%, except beside narrow peaks and in dips. Those at the Fermi level are averaged over about 0.1 eV, so beside a steep edge they take in its tail.", "The rest of the states lies in shells that aren't named, such as most elements' outer s, or in no orbital, as between the atoms. Most metals' empty p shells aren't projected on, so their neighbours' counts and shares take in part of that weight.", "The empty d shell of Ba is projected on for the shares, and not for the counts.", "The d shell of Ba is wide enough to take in part of the neighbours' states, so its weight at the Fermi level can be too high.", "These states are calculated without spin–orbit coupling, which would split Ba 5p and In 5p."], "caution": "The crystal's structure or ground state is in some doubt; see the notes after the results.", "values": {"filled_shells": {"Ba 5p": {"electrons_per_atom": 6.0, "centre_eV": -14.39, "lower_mark_eV": -14.8, "upper_mark_eV": -14.0}, "Ag 4d": {"electrons_per_atom": 9.9, "centre_eV": -4.66, "lower_mark_eV": -4.7, "upper_mark_eV": -4.6}, "In 5s": {"electrons_per_atom": 1.7, "centre_eV": -4.91, "lower_mark_eV": -5.4, "upper_mark_eV": -3.2}, "In 5p": {"electrons_per_atom": 3.3, "centre_eV": -0.75, "lower_mark_eV": -4.4, "upper_mark_eV": -0.1}}, "states_at_the_fermi_level_per_eV_per_atom": 0.64, "mean_states_per_eV_per_atom_in_ranges_from_the_fermi_level": {"−1.5 to 0 eV": 0.66, "−0.3 to 0 eV": 0.89, "0 to 0.3 eV": 0.52, "0 to 1.5 eV": 0.99}, "shares_at_the_fermi_level_percent": {"Ba 5d": 51, "In 5p": 29, "Ag 4d": 1, "the rest": 18}, "states_at_the_fermi_level_per_eV_per_atom_of_its_element": {"Ba 5d": 0.58, "Ag 4d": 0.028, "In 5s": 0.019, "In 5p": 1.32}}, "structure": {"cell": {"a": 5.881, "c": 28.422}, "sites": [["Ba", "6c", 0, 0, 0.1241], ["Ba", "6c", 0, 0, 0.3751], ["Ag", "6c", 0, 0, 0.2505], ["In", "3a", 0, 0, 0]], "relaxed_in": "r²SCAN", "starting_structure": "a calculated one from the Alexandria database"}, "ground_state": {"method": "r²SCAN", "program": "our DFT code", "energy_above_hull_meV_per_atom": 52, "magnetic_order": "ferromagnetic", "kind_of_order_is_decided_in_this_method": false}, "notes_on_the_results": {"notes": ["Within 1.5 eV of the Fermi level the density of states, per eV and atom and averaged over about 0.1 eV, is highest (1.47) at +1.05 eV. Within 1.5 eV of the Fermi level it is lowest (0.065) at the lower end of that range.", "The remaining notes are on the crystal's structure and ground state.", "DFT often gives a metal weak moments that the real one lacks, so this one's may not be real."]}, "run_times": {"this_property": ["Our DFT code, r²SCAN single point with density of states, 4 runs (7 atoms, 13×13×13 k-mesh for the density of states, spin-polarised): from 57 s (7×7×7 k-mesh) to 2.3 min (11×11×11 k-mesh) on 16 vCPUs (AMD EPYC), summing to 6.6 min.", "Of these, the runs added for the analysis of the shells (methods run: r²SCAN) used 54 vCPU-minutes.", "Of these, the runs added for the analysis of the Fermi level (methods run: r²SCAN) used 52 vCPU-minutes.", "A calculation may also rest on runs that weren't added for it."]}}